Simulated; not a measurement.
{"formula": "Rb3AgMg2Cl8", "space_group": "P-3m1", "property": "effective masses", "method": {"name": "r²SCAN+rVV10 without spin–orbit coupling or phonons, as the bare bands' conductivity masses, averaged over each edge's carriers at 300 K", "program": "The DFT code and BoltzTraP2 26.3.1", "known_error": "We have no test on bands as narrow as its holes', whose masses depend strongly on the functional, and whose real carriers often hop as small polarons, while in our tests the electrons' masses of 12 semiconductors were 8% off HSE06's."}, "notes": ["A carrier's mass is the harmonic mean over directions.", "The distance to the next band is the least at one k-point, among the states within 0.1 eV of the edge.", "Values are capped at 50 mₑ. A heavier mass is only rough, and the interpolation's noise can make it far too light.", "The remaining notes are on the crystal's structure and ground state.", "r²SCAN+rVV10 puts Cu's and Ag's filled d levels too high, so such a compound's gap is typically 1 to 2 eV too narrow, and can close."], "structure": {"cell": {"a": 7.16, "c": 9.204}, "sites": [["Rb", "1a", 0, 0, 0], ["Rb", "2d", "1/3", "2/3", 0.3877], ["Ag", "1b", 0, 0, 0.5], ["Mg", "2d", "1/3", "2/3", 0.8035], ["Cl", "2d", "1/3", "2/3", 0.0504], ["Cl", "6i", 0.165, 0.835, 0.6908]], "relaxed_in": "r²SCAN+rVV10", "starting_structure": "a calculated one from the Alexandria database"}, "values": {"electron_mass_mₑ": 0.46, "electron_masses_by_direction_mₑ": {"in the ab plane": 0.45, "along c": 0.49}, "electron_density_of_states_mass_mₑ": 0.45, "effective_density_of_conduction_states_at_300_K_per_cm3": 7.7e+18, "conduction_bottom_at": "Γ", "distance_to_the_next_conduction_band_eV": 1.57, "hole_mass_mₑ": 8.1, "hole_masses_by_direction_mₑ": {"in the ab plane": 5.5, "along c": "over 50"}, "hole_density_of_states_mass_mₑ": 20, "effective_density_of_valence_states_at_300_K_per_cm3": 2.3e+21, "valence_top_at": "L", "distance_to_the_next_valence_band_eV": 0.0}, "ground_state": {"method": "r²SCAN+rVV10", "program": "dft", "energy_above_hull_meV_per_atom": 71, "magnetic_order": "none"}, "notes_on_the_results": {"notes": ["The valence band comes within 0.02 eV of its top at Γ too.", "Holes, whose edge lies at L: 5.47 mₑ in the ab plane and 250 along c, with a harmonic mean of 8.12. Their band comes within 0.02 eV of that edge at Γ, where the gap counts as direct. Their density-of-states mass, with all bands and valleys, is 20.3 mₑ. At the edge's own wavevector, the next band lies 0.30 eV lower. Among the states within 0.1 eV of the edge, that vertical distance falls to zero."]}, "run_times": {"this_property": ["r²SCAN+rVV10 single point with band energies, 5 runs (14 atoms, 36 k-points): from 3 s (bands at 24 k-points) to 45 s (bands at 320 k-points) on 16 vCPUs, summing to 95 s.", "r²SCAN+rVV10 single point with band energies (14 atoms, 36 k-points, bands at 1 k-point): 12 s on 4 vCPUs (Intel Xeon).", "BoltzTraP2, band interpolation and Boltzmann transport (14 atoms, 3 bands, 256 irreducible k-points): 4 s on 4 vCPUs (Intel Xeon).", "Together these used 26 vCPU-minutes."]}}